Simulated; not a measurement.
{"material": "amorphous SiO₂/largely crystalline HfO₂ with an oxide layer of Tm", "family": "dipole layers between amorphous silica and largely crystalline hafnia", "design": {"dopant": "Tm", "codopant": null, "share": 50}, "added_cations_1e14_per_cm2": {"Tm": 7.26}, "method": "Learned potentials made this structure. NEP89 quenched the two films, and PET-MAD relaxed them, and then, with every mass set to 25 u, melted the middle of the stack at 5000 K, held it at 3200 K for 4.5 ps, cooled it to 1400 K in 9 ps and then to 100 K, and relaxed it. r²SCAN in our DFT code at 500 eV (PAW, Γ point, dipole correction) then relaxed it for up to 12 steps, towards 0.12 eV/Å. Atoms tagged 0 stayed where the potentials put them, and those tagged 2 moved as one body. The undoped stacks' and crystalline oxides' values were calculated beforehand in our DFT code, with the same PAW files. A threshold shift is the vacuum step of a blank, which is the same stack with a layer of HfO₂, less this stack's. The learned potential is poor for open 4f shells, so it melted Lu in place of Tm, and only the DFT relaxation tells the two apart. There Tm is trivalent, with its 4f electrons held in the core, so their levels are left out of the gap.", "check_against_measurements": "This method missed its check: for six elements, differences between mean shifts were 0.32 V off, where 0.25 was allowed and predicting no change gives 0.44. That supports a large change's direction, and not its size. The other quantities are unchecked. No measured shift was compared for Tm.", "limits": "There is no silicon channel, gate metal or fixed charge, and the layer was put at the interface by hand. The potentials have no explicit long-range electrostatics. PET-MAD's energies favour large dipoles more than r²SCAN's do, so it probably exaggerates differences between layers. The slab's free faces can set its gap. The melt's height is fixed by an assumed volume for each oxide, which the added thickness mostly repeats.", "note": "This is one small glass. Its step scatters from glass to glass by 0.6 to 1.2 V, depending on the layer, so only the mean of many is a prediction. A state's shares are as our DFT code divides it among the atoms, and another division would give other shares.", "caution": "Some of these results are doubtful; see the notes after them.", "zero_of_the_shifts": "The blank only adds HfO₂ to HfO₂, which should shift nothing, yet its vacuum step lies 0.26 ± 0.05 V from that of the stack with no layer, for an unknown cause. So the zero of these shifts is unsure by about that much, and those from the blank were mostly more negative than the measured ones.", "threshold_shift_of_all_cells_V": {"mean": -0.266, "standard_error": 0.083, "cells": 126, "mean_from_the_stack_with_no_layer": -0.01}, "r2SCAN": {"vacuum_step_hafnia_less_silica_eV": -1.133, "slab_gap_eV": 3.844, "highest_filled_state_shares": {"O": 0.95, "Si": 0.0, "Hf": 0.05, "Tm": 0.0}, "lowest_empty_state_shares": {"O": 0.5, "Si": 0.01, "Hf": 0.42, "Tm": 0.07}, "threshold_shift_V": -0.569, "largest_force_left_eV_per_angstrom": 0.2, "dopants": {"Tm": {"effective_coordination_number": 4.68, "oxygen_bond_angstrom": 2.167, "share_of_its_oxygens_on_Si": 0.41, "share_of_its_oxygens_on_Hf": 0.59}}, "Si_O_Si_bridges": 41, "oxygens_on_one_Si": 14, "O_O_bonds": 0}, "structure_from_the_learned_potentials": {"cell_angstrom": [10.5, 10.5, 29.0], "elements": "O O O O O Si Si Si Si O Si Si O O O O O O O O Si Si O O Si Si O O O O Si O O Si Si O O Si O O Si Si Si Si O Si O O O O O O Si Si O O O Si O O O O O Si O O O O O Si O O Hf O Hf Hf Hf Hf O O O O O O O O O O O Hf O O O O O O O O O O O O O O Hf Hf Hf O O O O O Hf Hf Hf O O O O O Hf Hf Hf Hf Hf Hf O Hf O Hf Hf O O O O O Hf Hf O O Hf O O O O O Tm O Tm O Tm Tm O Tm Tm O O O O O Tm O Tm O", "tags": "01101001111001001110010101100011110000111111101110000111000000000011100122111121112121122122212112121221121221212121121212212222112211112122211211111111111111111111", "positions_angstrom": [[1.5, 6.109, 8.592], [9.229, 2.104, 12.287], [9.551, 9.52, 13.01], [9.453, 1.032, 5.266], [9.87, 6.982, 13.078], [4.208, 8.184, 6.271], [9.647, 2.476, 6.06], [8.715, 8.104, 12.954], [10.203, 5.805, 14.135], [3.167, 9.307, 9.847], [8.128, 4.812, 9.407], [3.072, 6.487, 8.459], [7.533, 4.379, 7.962], [1.171, 5.281, 13.761], [8.498, 3.562, 5.647], [2.8, 2.696, 7.585], [4.274, 2.238, 11.515], [2.226, 1.639, 9.891], [5.238, 7.185, 11.782], [9.347, 2.106, 7.624], [7.524, 4.675, 6.375], [2.389, 4.289, 13.304], [7.769, 8.031, 7.704], [2.358, 0.419, 12.154], [6.704, 9.218, 7.734], [0.07, 6.784, 8.937], [6.909, 5.619, 12.828], [3.265, 4.152, 5.5], [8.193, 6.123, 5.991], [9.105, 8.671, 5.464], [9.554, 10.341, 14.45], [6.898, 1.702, 11.199], [9.052, 0.847, 9.822], [5.529, 1.264, 11.859], [9.963, 10.041, 5.777], [0.976, 9.902, 5.258], [5.645, 8.907, 6.549], [2.952, 1.328, 8.449], [1.957, 3.143, 12.203], [8.194, 0.719, 14.631], [6.757, 6.528, 11.528], [3.669, 6.667, 11.616], [8.466, 2.007, 10.876], [2.67, 1.859, 11.468], [9.502, 5.644, 9.381], [2.338, 2.895, 6.028], [5.113, 10.305, 11.201], [3.53, 6.438, 10.033], [6.992, 5.738, 10.148], [3.351, 7.867, 7.624], [0.69, 3.065, 5.896], [9.98, 10.101, 7.399], [4.397, 5.188, 6.138], [4.611, 9.934, 9.666], [5.834, 9.061, 9.098], [9.762, 9.39, 15.725], [5.934, 4.643, 5.935], [2.359, 10.478, 5.873], [3.961, 5.355, 7.707], [3.424, 9.337, 5.451], [2.252, 0.192, 7.505], [2.692, 1.472, 5.278], [4.458, 0.77, 8.713], [8.807, 7.499, 6.597], [10.143, 7.243, 7.46], [4.354, 6.725, 5.524], [0.208, 7.958, 10.009], [2.749, 7.908, 12.166], [8.455, 3.456, 10.19], [9.003, 0.622, 8.181], [7.481, 0.161, 7.751], [9.875, 6.332, 15.672], [3.999, 4.891, 23.314], [5.149, 3.14, 23.739], [8.258, 8.229, 19.696], [5.593, 2.972, 18.393], [8.541, 7.903, 16.325], [9.18, 2.548, 14.251], [10.399, 3.15, 23.742], [2.005, 6.799, 19.661], [1.349, 4.839, 17.731], [9.917, 1.269, 18.132], [2.707, 3.148, 23.689], [9.396, 4.984, 18.053], [5.47, 4.892, 21.925], [9.225, 3.12, 19.712], [7.072, 4.238, 17.818], [5.469, 8.393, 21.922], [10.396, 10.149, 23.737], [5.731, 10.076, 18.419], [7.954, 10.148, 23.688], [7.996, 8.397, 21.731], [5.47, 1.395, 21.92], [4.826, 2.738, 16.541], [2.704, 10.145, 23.685], [6.992, 1.324, 18.063], [9.156, 4.588, 14.061], [2.748, 1.4, 21.73], [9.968, 3.199, 16.154], [2.747, 8.399, 21.725], [2.085, 2.292, 17.59], [5.146, 10.144, 23.735], [5.144, 6.642, 23.737], [5.417, 10.137, 16.461], [3.849, 6.595, 18.92], [1.335, 10.15, 22.212], [2.592, 1.461, 19.589], [7.998, 4.896, 21.733], [10.395, 6.646, 23.739], [4.458, 8.498, 18.525], [7.953, 6.65, 23.688], [1.59, 10.346, 19.924], [6.588, 3.144, 22.213], [8.385, 1.243, 19.592], [1.338, 3.15, 22.214], [2.029, 10.052, 16.998], [1.394, 2.99, 19.997], [7.999, 1.399, 21.732], [6.848, 10.039, 20.1], [7.956, 3.147, 23.69], [0.194, 3.154, 18.206], [3.997, 8.393, 23.311], [9.247, 8.397, 23.316], [8.0, 4.834, 19.642], [6.584, 6.644, 22.213], [9.25, 4.896, 23.317], [2.703, 6.649, 23.681], [4.002, 1.394, 23.313], [7.77, 8.115, 14.312], [0.384, 6.346, 18.618], [6.586, 10.145, 22.213], [0.219, 8.399, 21.926], [7.443, 3.123, 15.199], [6.691, 3.206, 20.131], [6.813, 6.602, 19.973], [4.52, 1.205, 19.03], [9.251, 1.399, 23.317], [8.373, 4.59, 16.264], [0.22, 1.402, 21.926], [2.748, 4.894, 21.728], [1.333, 6.648, 22.21], [7.242, 6.308, 16.114], [2.795, 3.526, 14.685], [0.219, 4.898, 21.924], [3.246, 10.368, 14.778], [3.461, 5.333, 12.573], [0.362, 9.924, 18.228], [7.413, 8.672, 17.835], [3.673, 8.832, 16.318], [7.766, 7.841, 11.675], [1.504, 9.202, 11.001], [3.134, 4.254, 16.759], [5.515, 0.872, 13.421], [2.024, 1.234, 15.632], [6.132, 1.376, 15.424], [0.186, 1.025, 14.482], [4.293, 4.566, 18.658], [3.414, 6.549, 17.035], [9.445, 6.517, 20.024], [9.932, 7.953, 17.918], [6.1, 6.679, 14.394], [9.325, 9.928, 19.799], [4.046, 9.524, 13.13], [4.542, 7.998, 14.527]]}, "structure_after_r2SCAN": {"cell_angstrom": [10.5, 10.5, 29.0], "elements": "O O O O O Si Si Si Si O Si Si O O O O O O O O Si Si O O Si Si O O O O Si O O Si Si O O Si O O Si Si Si Si O Si O O O O O O Si Si O O O Si O O O O O Si O O O O O Si O O Hf O Hf Hf Hf Hf O O O O O O O O O O O Hf O O O O O O O O O O O O O O Hf Hf Hf O O O O O Hf Hf Hf O O O O O Hf Hf Hf Hf Hf Hf O Hf O Hf Hf O O O O O Hf Hf O O Hf O O O O O Tm O Tm O Tm Tm O Tm Tm O O O O O Tm O Tm O", "tags": "01101001111001001110010101100011110000111111101110000111000000000011100122111121112121122122212112121221121221212121121212212222112211112122211211111111111111111111", "positions_angstrom": [[1.5, 6.109, 8.592], [9.403, 1.833, 12.21], [9.831, 8.97, 13.02], [9.453, 1.032, 5.266], [10.039, 6.437, 13.016], [4.208, 8.184, 6.271], [9.647, 2.476, 6.06], [8.911, 7.593, 12.998], [10.511, 5.354, 14.11], [3.172, 9.296, 9.882], [8.193, 4.736, 9.409], [3.072, 6.487, 8.459], [7.533, 4.379, 7.962], [1.552, 5.037, 13.867], [8.498, 3.562, 5.647], [2.8, 2.696, 7.585], [4.467, 2.18, 11.484], [2.318, 1.599, 9.962], [5.37, 7.185, 11.629], [9.347, 2.106, 7.624], [7.524, 4.675, 6.375], [2.819, 4.213, 13.273], [7.769, 8.031, 7.704], [2.655, 0.316, 12.256], [6.704, 9.218, 7.734], [0.08, 6.796, 8.941], [6.802, 5.38, 12.866], [3.265, 4.152, 5.5], [8.193, 6.123, 5.991], [9.105, 8.671, 5.464], [9.82, 9.814, 14.441], [7.036, 1.716, 11.013], [9.167, 0.76, 9.792], [5.732, 1.2, 11.73], [9.963, 10.041, 5.777], [0.976, 9.902, 5.258], [5.645, 8.907, 6.549], [2.952, 1.328, 8.449], [2.209, 2.989, 12.353], [8.483, 0.215, 14.554], [6.788, 6.328, 11.583], [3.811, 6.662, 11.548], [8.626, 1.943, 10.815], [2.883, 1.75, 11.517], [9.489, 5.681, 9.378], [2.338, 2.895, 6.028], [5.244, 10.259, 11.098], [3.556, 6.47, 9.993], [7.005, 5.502, 10.221], [3.351, 7.867, 7.624], [0.69, 3.065, 5.896], [9.98, 10.101, 7.399], [4.397, 5.188, 6.138], [4.607, 9.902, 9.618], [5.808, 9.002, 9.056], [10.046, 8.904, 15.738], [5.934, 4.643, 5.935], [2.359, 10.478, 5.873], [3.961, 5.355, 7.707], [3.424, 9.337, 5.451], [2.252, 0.192, 7.505], [2.692, 1.472, 5.278], [4.458, 0.77, 8.713], [8.807, 7.499, 6.597], [10.143, 7.243, 7.46], [4.354, 6.725, 5.524], [0.278, 7.944, 10.035], [2.924, 7.867, 12.211], [8.71, 3.398, 10.146], [9.003, 0.622, 8.181], [7.481, 0.161, 7.751], [10.224, 5.843, 15.658], [4.569, 4.241, 23.288], [5.719, 2.49, 23.713], [8.833, 7.595, 19.675], [6.132, 2.395, 18.412], [8.875, 7.35, 16.293], [9.514, 2.035, 14.204], [10.969, 2.5, 23.717], [2.662, 6.28, 19.283], [1.886, 4.229, 17.586], [10.456, 0.647, 18.065], [3.277, 2.498, 23.664], [9.939, 4.367, 18.002], [6.039, 4.242, 21.899], [9.804, 2.5, 19.665], [7.609, 3.644, 17.843], [6.038, 7.743, 21.896], [10.965, 9.499, 23.712], [6.328, 9.526, 18.407], [8.523, 9.497, 23.662], [8.565, 7.747, 21.705], [6.04, 0.745, 21.894], [5.331, 2.231, 16.572], [3.274, 9.495, 23.659], [7.554, 0.753, 18.108], [9.543, 4.075, 14.046], [3.318, 0.75, 21.704], [10.42, 2.61, 16.08], [3.316, 7.749, 21.7], [2.566, 1.594, 17.495], [5.716, 9.494, 23.709], [5.714, 5.992, 23.711], [6.063, 9.583, 16.447], [4.544, 6.056, 18.748], [1.904, 9.5, 22.186], [3.139, 0.871, 19.569], [8.567, 4.246, 21.707], [10.965, 5.996, 23.713], [4.972, 8.005, 18.416], [8.522, 6.0, 23.662], [2.179, 9.729, 19.799], [7.158, 2.494, 22.187], [8.954, 0.63, 19.578], [1.907, 2.5, 22.188], [2.332, 9.243, 16.634], [1.94, 2.384, 19.938], [8.569, 0.749, 21.706], [7.418, 9.419, 20.096], [8.526, 2.497, 23.664], [0.72, 2.54, 18.12], [4.567, 7.743, 23.285], [9.817, 7.746, 23.29], [8.587, 4.202, 19.625], [7.153, 5.993, 22.188], [9.82, 4.246, 23.291], [3.273, 5.998, 23.655], [4.572, 0.743, 23.288], [8.027, 7.563, 14.38], [0.91, 5.747, 18.489], [7.155, 9.495, 22.187], [0.788, 7.749, 21.9], [7.831, 2.607, 15.202], [7.266, 2.584, 20.122], [7.381, 5.971, 19.941], [5.052, 0.632, 18.998], [9.821, 0.749, 23.291], [8.816, 4.041, 16.253], [0.79, 0.752, 21.9], [3.318, 4.244, 21.702], [1.902, 5.998, 22.184], [7.625, 5.717, 16.157], [3.673, 3.694, 14.53], [0.788, 4.248, 21.898], [4.047, 10.254, 14.882], [3.668, 5.274, 12.373], [0.863, 9.277, 18.174], [7.874, 8.061, 17.895], [4.264, 8.406, 16.254], [7.942, 7.495, 11.726], [1.552, 9.145, 11.132], [3.738, 3.715, 16.679], [5.892, 0.703, 13.24], [2.31, 0.54, 15.601], [6.398, 0.863, 15.301], [0.486, 0.455, 14.35], [4.857, 4.013, 18.636], [4.368, 5.944, 16.777], [10.071, 5.882, 19.99], [10.366, 7.341, 17.876], [6.102, 6.012, 14.674], [9.893, 9.303, 19.777], [4.465, 9.333, 13.042], [4.95, 7.706, 14.386]]}, "notes_on_the_results": {"known_limit": "Where our DFT code holds a lanthanide's 4f shell in the core, it uses pslibrary's PAW files with an added f projector. That projector was set by agreement with VASP, so a repeat in VASP isn't wholly independent. "}, "run_times": ["melt and quench of 2 cells with the learned potential PET-MAD, 64 runs (164 atoms): 2,026 to 4,630 s each on 4 vCPUs (AMD EPYC, Intel Xeon).", "r²SCAN relaxation in our DFT code, 127 runs (164 atoms): 117 to 1,345 s each on 16 vCPUs (AMD EPYC, Intel Xeon).", "HSE06 single point in our DFT code, 4 runs (164 atoms): 503 to 930 s each on 16 vCPUs (AMD EPYC, Intel Xeon)."]}